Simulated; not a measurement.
{"formula": "MnFe2Ge2", "space_group": "Pmma", "property": "surface energy and work function", "of": {"face": "(1 0 0)", "terminations": ["FeGe2, with MnFe at 1.29 Å beneath it as cut", "MnFe, with FeGe2 at 1.29 Å beneath it as cut"]}, "method": {"name": "r²SCAN on a slab", "program": "dft", "known_error": "In our r²SCAN tests on four faces of Fe and Ni, work functions were 0.25 to 1.0 eV too low, and Fe's mean surface energy matched measurement; other magnets' are untested."}, "notes": ["The slab was started in the crystal's magnetic order, and no other was tried at the face.", "The surface stress is rough: in our test on one face of a metal, it went from 0.8 to 1.9 N/m with the mesh and the thickness.", "The moments are sizes, for each element's outermost atoms, however deep those lie. Each is within a sphere whose radius is about 0.4 of its atom's shortest bond, so a change in that bond at the face changes the value by that alone.", "The slab's two sides differ, so its energy and stress are their means, and any pair of numbers is in the order of the terminations.", "The slab is bare and stoichiometric. A learned potential (PET-OMat) chose its cut and starting positions, from which r²SCAN relaxed it, with its middle held. A reconstruction may have been missed, and no other thickness was tried.", "The remaining notes are on the crystal's structure and ground state.", "r²SCAN puts the magnetic metals Cr, Fe and Co too low in energy beside many of their compounds, so one that has been made can seem unstable, most of all where that element is among its competing phases.", "r²SCAN can give a metal moments that are too large, or that the real one lacks, and can choose the wrong order."], "caution": "The crystal's structure or ground state is in some doubt; see the notes after the results.", "values": {"mean_surface_energy_J_per_m2": 1.59, "work_function_eV": [4.41, 3.53], "mean_tensile_surface_stress_averaged_over_directions_N_per_m": 0.6, "outer_atoms_move_out_from_slab_middle_A": [{"Fe": -0.18, "Ge": -0.13}, {"Mn": 0.09, "Fe": -0.2}], "moment_within_spheres_of_topmost_atoms_μB": [{"Fe": 2.49, "Mn": 3.44}, {"Fe": 2.91, "Mn": 4.14}], "their_moment_within_spheres_in_the_crystal_μB": [{"Fe": 2.34, "Mn": 3.51}, {"Fe": 2.61, "Mn": 3.51}]}, "structure": {"cell": {"a": 5.166, "b": 4.023, "c": 6.776}, "sites": [["Mn", "2a", 0, 0, 0], ["Fe", "2d", 0, 0.5, 0.5], ["Fe", "2f", 0.25, 0.5, 0.1817], ["Ge", "2e", 0.25, 0, 0.3779], ["Ge", "2f", 0.25, 0.5, 0.8206]], "relaxed_in": "r²SCAN", "starting_structure": "a calculated one from the Alexandria database", "slab": {"atoms": 60, "thickness_A": 15.5, "surface_cell": {"a": 6.78, "b": 8.05, "gamma": 90.0}}}, "ground_state": {"method": "r²SCAN", "program": "dft", "energy_above_hull_meV_per_atom": 65, "magnetic_order": "antiferromagnetic"}, "notes_on_the_results": {"notes": ["The cut breaks 18.3 Fe–Ge (2.52 to 2.59 Å), 11.0 Mn–Ge (2.66 to 2.87 Å), 7.3 Fe–Fe (2.51 to 2.58 Å), 7.3 Mn–Fe (2.63 to 2.75 Å) and 3.7 Mn–Mn (2.58 Å) bonds per nm², for the two new faces together.", "Another cut of this face gives 1.61 J/m².", "The remaining notes are on the crystal's structure and ground state.", "In its magnetic order, a distortion shifts atoms by up to 0.08 Å, which is averaged out in the structure that is given."]}, "run_times": {"this_property": ["The learned potential PET-OMat, first guess at the structure, which DFT may not use (20 atoms): 6 s on 4 vCPUs (AMD EPYC).", "The learned potential PET-OMat, screening and relaxations of candidate slabs, 3 runs (at most 96 atoms): from 64 s (1 face) to 3.2 min (10 faces) on 16 vCPUs (AMD EPYC), summing to 5.9 min.", "r²SCAN relaxation in a fixed cell, 2 runs (spin-polarised, cell with vacuum): 3.0 min (40 atoms, 35 k-points, 6 steps) and 8.9 min (60 atoms, 25 k-points, 5 steps) on 16 vCPUs (Intel Xeon).", "r²SCAN single point, 2 runs (spin-polarised): 6 s (20 atoms, 770 k-points) and 8 s (40 atoms, 77 k-points, cell with vacuum) on one H100 GPU.", "r²SCAN single point, 2 runs (spin-polarised): 72 s (20 atoms, 784 k-points) and 5.0 min (60 atoms, 49 k-points, cell with vacuum) on 16 vCPUs (AMD EPYC).", "r²SCAN relaxation in a fixed cell, 3 runs (60 atoms, spin-polarised, cell with vacuum): from 6.8 min (25 k-points, 5 steps) to 7.9 min (30 k-points, 6 steps) on 16 vCPUs (AMD EPYC), summing to 23 min.", "r²SCAN single point, 4 runs (spin-polarised): from 62 s (20 atoms, 728 k-points) to 6.7 min (60 atoms, 49 k-points, cell with vacuum) on 16 vCPUs (AMD EPYC), summing to 18 min.", "Together these used 17 vCPU-hours and 14 s of an H100.", "These runs were for 5 cuts of its faces together."]}}